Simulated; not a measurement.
{"formula": "BaWO4", "space_group": "I4_1/a", "property": "relaxed structure and ground state", "method": {"name": "SCAN", "program": "VASP 6.6.1", "in_general": "The crystal is relaxed with density functional theory in VASP, a plane-wave PAW code, using SCAN, a meta-GGA functional, with spin. DFT starts from a learned potential's guess (PET-MAD or PET-OMat) where that lies near the starting structure, and from the starting structure too where the guess goes far. A few collinear magnetic orders are tried wherever a moment survives, and the relaxation keeps the starting symmetry unless such an order lowers it. All this is at 0 K, for perfectly ordered crystals, without zero-point energy, spin–orbit coupling, a Hubbard U or long-range dispersion forces. VASP gives the energies, forces and stresses, and our own optimiser moves the atoms and the cell, with the stress corrected for the finite cutoff."}, "values": {"volume_Å3_per_atom": 16.69, "density_g_per_cm3": 6.39, "formation_energy_eV_per_atom": -2.878, "band_gap_eV": 5.29, "least_direct_gap_eV": 5.34, "magnetic_order": "none"}, "structure": {"origin_choice": 2, "cell": {"a": 5.627, "c": 12.65}, "sites": [["Ba", "4a", 0, 0.25, 0.125], ["W", "4b", 0, 0.25, 0.625], ["O", "16f", 0.1246, 0.0195, 0.7037]], "relaxed_in": "SCAN", "starting_structure": "a calculated one from the Materials Project", "before_relaxation": {"space_group": "I4_1/a", "origin_choice": 2, "cell": {"a": 5.667, "c": 12.739}, "sites": [["Ba", "4a", 0, 0.25, 0.125], ["W", "4b", 0, 0.25, 0.625], ["O", "16f", 0.1255, 0.0193, 0.7036]]}}, "notes_on_the_results": {"notes": ["Relaxed BaWO₄: space group I4_1/a, 12 atoms in the primitive cell, 16.69 Å³ per atom, 6.39 g/cm³", "Neighbours: Ba has 8 O (4 at 2.74 and 4 at 2.78 Å) [BaO₈ triangular dodecahedron]. W has 4 O at 1.78 Å [WO₄ tetrahedron]. O has 1 W at 1.78 Å and 2 Ba at 2.74 and 2.78 Å. The shortest Ba–W distance is 3.98 Å.", "Formation energy: −2.878 eV per atom, from bcc Ba (space group Im-3m), bcc W (space group Im-3m) and O₂ molecules.", "Magnetism: no moments survive from a start with parallel spins.", "Band gap (SCAN): 5.29 eV, indirect, from Γ to the zone-boundary point k = (0, 0, 1). The least direct gap is 5.34 eV, at Γ. Here k is in the reciprocal axes of the conventional cell."]}, "run_times": {"this_calculation": ["VASP, SCAN single point, 2 runs (12 atoms): 3.2 min (32 k-points, spin-polarised, light settings) and 3.6 min (128 k-points) on 4 vCPUs (AMD EPYC).", "The learned potential PET-OMat, finite-difference Hessian to precondition DFT's relaxation (12 atoms): 11 s on 4 vCPUs (AMD EPYC).", "VASP, SCAN relaxation (12 atoms, 32 k-points, 6 steps): 9.4 min on 4 vCPUs (AMD EPYC).", "VASP, SCAN single point with band energies (12 atoms, 4×4×4 k-mesh, bands at 50 k-points): 10 min on 4 vCPUs (AMD EPYC).", "Together these used 1.8 vCPU-hours."]}}